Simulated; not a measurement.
{"formula": "Rb2Cu2TiS4", "space_group": "P4_2/mcm", "property": "point defect", "of": {"defect": "interstitial H"}, "method": {"name": "r²SCAN supercell at one k-point, searched from several starting structures in PBEsol, corrected for its size, and set against HSE06's band edges", "program": "VASP 6.6.1, with our DFT code for the band edges and the permittivity, and pydefect 0.10.1 for the correction", "known_error": "Hydrogen's levels were 0.07 eV from measured ones on average in eight semiconductors; formation energies were 0.5 eV off for Schottky and Frenkel pairs, nearly all in halides, and a like calculation of neutral oxygen vacancies was 0.8 eV off."}, "notes": ["Charges from +1 to −1 were calculated, in a supercell of 72 atoms whose images lie 11.2 Å apart. There, at one mean-value k-point, away from Γ, VASP relaxed eleven defect structures with PBEsol, and then, with r²SCAN, the best at each charge that the defect held. A relaxation stops, often at its first step in the second functional, once it is predicted to gain under 4 meV more in the first or 8 meV in the second, and that gain is counted. One that runs out of steps may have up to 50 meV left. The size correction (after Kumagai and Oba) uses a static permittivity of 7.1 to 8.1 by axis.", "H₂ is taken as no richer than at 1000 K and 1 bar, and all else is at 0 K. Steam and hydrogen's other gaseous compounds are counted only as solids at 0 K, so in a crystal that hydrogen reduces easily the true formation energy is higher.", "Only its likeliest places were calculated, so a lower one may have been missed. Only the nearest neighbours are listed, so longer bonds may be left out. HSE06 often makes so wide a gap too narrow, by a few tenths of an eV or, in the widest, by over 2 eV, so levels may lie further from one edge or both than is given, and one just inside the true gap may be missed. The edges' error also passes into the formation energies of charged states, and of those with a shallow or localised carrier.", "The remaining notes are on the crystal's structure and ground state.", "r²SCAN puts Cu's and Ag's filled d levels too high, so such a compound's gap is typically 0.6 to 1.1 eV too narrow, and can close."], "structure": {"cell": {"a": 5.591, "c": 13.294}, "sites": [["Rb", "4i", 0.2611, 0.2611, 0], ["Cu", "4e", 0, 0.5, 0.25], ["Ti", "2b", 0, 0, 0.25], ["S", "8o", 0.2387, 0.2387, 0.3454]], "relaxed_in": "r²SCAN", "starting_structure": "a measured one from the Crystallography Open Database"}, "values": {"host_band_gap_eV": 2.64, "stable_charges": [1, -1], "further_charges_may_be_stable": true, "transition_levels": [{"charges": "+1/-1", "above_valence_band_eV": 1.73, "below_conduction_band_eV": 0.9}], "formation_energy_with_fermi_level_at_valence_band_top_eV": {"+1": 0.58, "0": 2.32, "-1": 4.05}, "formation_energy_with_fermi_level_in_mid_gap_eV": 1.9, "growth_for_these_energies": {"favours_the_defect": "most", "chemical_potentials_from_elements_at_0_K_eV": {"H": -0.71}, "in_equilibrium_with": ["H₂ gas at 1000 K and 1 bar"]}, "capture_of_a_carrier": {"charge_before": -1, "captures": "hole", "zero_phonon_line_eV": 1.72, "relaxation_energy_eV": 0.49, "mean_phonon_energy_meV": 50, "huang_rhys_factor": 9.9, "classical_barrier_to_nonradiative_capture_eV": 0.77, "emission_peak_if_radiative_eV": 1.23, "emission_width_at_300_K_eV": 0.43}}, "ground_state": {"method": "r²SCAN", "program": "our DFT code", "energy_above_hull_meV_per_atom": 0, "magnetic_order": "none"}, "notes_on_the_results": {"notes": ["Aligned by the mean electrostatic potential, HSE06's valence-band top lies 0.61 eV below r²SCAN's, and its conduction-band bottom 0.18 eV above r²SCAN's, whose gap is 1.85 eV with the supercell's settings. Unless it is said below, a deep level stays put while those edges move, so its depth changes by that edge's shift.", "The level (+1/−1) takes more than one electron at once, but there the charge 0 lies 0.01 eV higher, so near that a negative U isn't shown.", "At a charge of +1, it has 1 S at 1.38 Å. At a charge of −1, it has 1 Ti at 1.75 Å, 2 Cu at 2.06 to 2.31 Å and 1 Rb at 2.48 Å.", "At a charge of −1 the defect can capture a hole from the valence-band top, which frees 1.72 eV. The atoms then move, by 2.4 amu^½ Å in mass-weighted distance, and give 0.49 eV to phonons, so the emission peaks at 1.23 eV. Of that relaxation, 0.11 eV is the correction for the cell's size, mostly for the ions' polarisation beyond it. The motion and its forces are only those within the cell. By the forces that set off that motion, the phonons' mean energy is 50 meV, and so the Huang–Rhys factor is 9.9. That makes the band 0.37 eV wide at half its height in the cold, and 0.43 eV at 300 K. The two states' parabolas cross 0.77 eV up, which is the classical barrier to capture without light. Any error in HSE06's gap passes into these energies. This capture is at the level (0/−1), 1.72 eV above the valence-band top and 0.91 eV below the conduction-band bottom. That isn't among the levels above, since the state at a charge of 0 misses being stable by 0.01 eV where it comes nearest. In that state, with one unpaired electron and 57% of the atoms' spin on one Cu, one S and one H, it has 1 Cu at 1.60 Å and 1 Ti at 1.95 Å. Stiff modes rule the phonons' mean energy, so the Huang–Rhys factor is a lower bound. In our tests in GaN, this method's emission peaks were 0.15 to 0.9 eV too low."]}, "run_times": {"this_property": ["Our DFT code, r²SCAN single point (18 atoms, 32 k-points): 9 s on 4 vCPUs (AMD EPYC).", "Our DFT code, HSE06 single point with band energies (18 atoms, 32 k-points, bands at 1 k-point): 68 s on 16 vCPUs (Intel Xeon).", "Our DFT code, r²SCAN single point with band energies (18 atoms, 64 k-points, bands at 4 k-points): 28 s on 4 vCPUs (Intel Xeon).", "Our DFT code, r²SCAN DFPT Γ-point phonons, permittivity and Born charges with their ground state (18 atoms, 32 k-points, further k-points of its own for the field's response): 53 s on 16 vCPUs (Intel Xeon).", "pydefect, finite-size charge corrections, 12 runs: 2 to 3 s each on 4 vCPUs (AMD EPYC), summing to 29 s.", "Its runs, timed or not, include those on the perfect crystal, and any on an element, but not those behind its hull of competing phases."]}}